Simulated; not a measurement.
{"formula": "ZnIn2SeS3", "space_group": "P2/m", "property": "band gap", "method": {"name": "HSE06, without phonons or spin–orbit coupling, but for the values that name the coupling", "program": "dft", "known_error": "In our tests on 150 semiconductors to which it gave 1 to 4 eV, HSE06 missed the measured gap by 0.3 eV on average, and was up to about 1 eV too narrow in ionic ones."}, "notes": ["Coordinates of k are in the reciprocal axes of the conventional cell."], "values": {"band_gap_eV": 2.14, "gap_type": "indirect", "valence_top_at": "zone-boundary point k = (0, 0, 0.5)", "conduction_bottom_at": "Γ", "least_direct_gap_eV": 2.17, "least_direct_gap_at": "Γ", "band_gap_with_spin_orbit_eV": 2.11}, "structure": {"cell": {"a": 6.767, "b": 3.913, "c": 12.746, "beta": 99.95}, "sites": [["Zn", "2m", 0.235, 0, 0.7049], ["In", "1a", 0, 0, 0], ["In", "1e", 0.5, 0.5, 0], ["In", "2n", 0.2733, 0.5, 0.3124], ["Se", "2n", 0.3521, 0.5, 0.6216], ["S", "2m", 0.1041, 0, 0.3719], ["S", "2m", 0.2969, 0, 0.8918], ["S", "2n", 0.2013, 0.5, 0.1094]], "relaxed_in": "r²SCAN+rVV10", "starting_structure": "a calculated one, made by putting other elements into a structure from the Materials Project or the Crystallography Open Database and relaxing it with the learned potential PET-OMat"}, "ground_state": {"method": "r²SCAN+rVV10", "program": "dft", "energy_above_hull_meV_per_atom": 13, "band_gap_eV": 1.64, "magnetic_order": "none"}, "notes_on_the_results": {"notes": ["At their nearest, the two edges' k-points lie 0.25 Å⁻¹ apart.", "The gap with spin–orbit coupling is HSE06's, less the 0.03 eV that the coupling takes from the gap in r²SCAN on this structure."]}, "run_times": {"this_property": ["HSE06 single point with band energies (14 atoms, 30 k-points, bands at 4 k-points): 17 s on 16 vCPUs (AMD EPYC).", "r²SCAN single point (14 atoms, 30 k-points): 9 s on 4 vCPUs (Intel Xeon 6975P-C).", "r²SCAN single point (14 atoms, 120 k-points): 3 s on one H100 GPU.", "r²SCAN single point with band energies, 2 runs (14 atoms, 30 k-points): 8 s (bands at 21 k-points) and 21 s (bands at 87 k-points) on 4 vCPUs (AMD EPYC).", "r²SCAN+SOC single point with band energies (14 atoms, 30 k-points, with a search for the band edges over many further k-points): 12 s on 16 vCPUs (AMD EPYC).", "Together these used 10 vCPU-minutes and 3 s of an H100.", "Of these, the runs added for a study of the band edges with spin–orbit coupling (methods run: r²SCAN, r²SCAN+SOC) used 5.7 vCPU-minutes and 3 s of an H100.", "A calculation may also rest on runs that weren't added for it."]}}